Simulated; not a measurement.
{"formula": "NaLiTl2Cl8", "space_group": "I-4", "property": "Bader charges", "method": {"name": "r²SCAN+rVV10, with Bader's analysis of the density", "program": "our DFT code", "known_error": "In our tests on over 100 crystals, our DFT code's and VASP's mean charges of an element differed by 0.01 e in the median, and by about 0.3 e at most, in perchlorates, where our DFT code's match a calculation with all the electrons."}, "notes": ["A Bader charge is not an oxidation state: in a salt it's usually smaller, and in an alloy it also counts how the atoms share the space.", "Our own script averages the atoms' charges, and gives any maximum of the density on a bond between two like atoms of a non-metal or metalloid to those atoms.", "The values leave out spin–orbit coupling.", "The remaining notes are on the crystal's structure and ground state.", "The gap of a halide in r²SCAN+rVV10 is typically 25 to 35% too narrow, by our tests."], "caution": "The crystal's structure or ground state is in some doubt; see the notes after the results.", "values": {"mean_charges_e": {"Na": 0.89, "Li": 0.93, "Tl": 1.37, "Cl": -0.57}, "mean_basin_volumes_Å3": {"Na": 9.5, "Li": 4.3, "Tl": 19.7, "Cl": 31.0}}, "structure": {"cell": {"a": 6.368, "c": 14.884}, "sites": [["Na", "2a", 0, 0, 0], ["Li", "2c", 0, 0.5, 0.25], ["Tl", "2b", 0, 0, 0.5], ["Tl", "2d", 0, 0.5, 0.75], ["Cl", "8g", 0.2115, 0.2542, 0.4152], ["Cl", "8g", 0.2125, 0.7738, 0.8269]], "relaxed_in": "r²SCAN+rVV10", "starting_structure": "a calculated one from the Alexandria database"}, "ground_state": {"method": "r²SCAN+rVV10", "program": "our DFT code", "energy_above_hull_meV_per_atom": 37, "magnetic_order": "none"}, "notes_on_the_results": {"notes": ["The remaining notes are on the crystal's structure and ground state.", "The crystal's relaxation moved far from the starting structure.", "The crystal's strongest bonds, judged by their lengths, formed layers before its relaxation, and now form a three-dimensional network."]}, "run_times": {"this_property": ["Our DFT code, r²SCAN+rVV10 single point with Bader charges (12 atoms, 128 k-points): 55 s on 4 vCPUs (Intel Xeon)."]}}